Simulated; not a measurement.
{"formula": "Cs2PaI5Br", "space_group": "I4mm", "property": "relaxed structure and formation energy", "method": {"name": "r²SCAN+rVV10", "program": "dft", "known_error": "On compounds of Pa to Cm in our tests, with or without rVV10, it missed over 50 measured formation enthalpies by 0.07 to 0.08 eV per atom and 147 volumes by 2.2% on average. Its competing phases and elements may have used any of our builds. Put on one zero, their energies agreed within 0.13 meV per atom in nine of ten, but about one magnetic run in fifty ended in another state."}, "notes": ["A learned potential took the relaxation's first steps, and DFT finished it. No distortion of lower symmetry was looked for, except any that an order of spins or orbitals brings, so the crystal may be unstable against one.", "The values with spin–orbit coupling rest on a further run, with no atom moved and the spins started along c. All the others leave it out. With Pa to Cm we haven't tested the coupling's effect on the formation energy against measurement, and it can differ much between functionals and between programs.", "The hull is built from a list of measured and predicted phases of these elements, in the same method. Most of those were relaxed by a learned potential and then loosely by DFT, which in a few left the potential's cell as it was.", "In our tests the cohesive energies of Th to Cm missed by up to 1 eV per atom.", "A label such as I1 counts that element's sites, in the structure's order.", "Our list of phases has no other structure of this formula, so none was compared.", "Few compounds of Pa have been made, so a missing competing phase is likelier than usual.", "A partly filled 5f shell has several states in r²SCAN, and a calculation can end in one that is up to 0.1 eV per atom above the lowest, with another gap and another ranking of the magnetic orders.", "The moments on protactinium are the spins alone, without the orbital moment, which opposes the spin and is usually as large or larger. The real moments on protactinium, and their order, may be quite different, or they may vanish.", "Protactinium has no stable isotope, so this crystal is radioactive.", "Its gap is called direct or indirect in the zone of the magnetic cell, which is twice as large as the crystal's primitive cell and folds its bands. r²SCAN puts the filled 5f levels of protactinium too high and the empty ones too low, so the real gap may be much wider than r²SCAN's, as it was by 1.5 to 2 eV in our tests of three dioxides.", "With spin–orbit coupling a gap in r²SCAN+rVV10 is usually too narrow, so it needn't be nearer the real one than the gap without.", "r²SCAN+rVV10 can choose the wrong magnetic order, or give one to a crystal that really has none."], "structure": {"cell": {"a": 8.392, "c": 11.538}, "sites": [["Cs", "4b", 0, 0.5, 0], ["Pa", "2a", 0, 0, 0.2454], ["I", "2a", 0, 0, 0.5066], ["I", "8c", 0.2551, 0.2551, 0.2513], ["Br", "2a", 0, 0, 0.0049]], "relaxed_in": "r²SCAN+rVV10", "before_relaxation": {"source": "a calculated one from the Alexandria database", "space_group": "I4mm", "cell": {"a": 8.675, "c": 11.949}, "sites": [["Cs", "4b", 0, 0.5, 0], ["Pa", "2a", 0, 0, 0.2478], ["I", "2a", 0, 0, 0.5018], ["I", "8c", 0.2484, 0.2484, 0.2511], ["Br", "2a", 0, 0, 0.015]]}}, "values": {"formation_energy_eV_per_atom": -1.585, "energy_above_hull_meV_per_atom": 3, "cohesive_energy_eV_per_atom": 3.49, "band_gap_eV": 1.17, "gap_is_direct": true, "least_direct_gap_eV": 1.17, "density_g_per_cm3": 4.95, "volume_Å3_per_atom": 45.14, "magnetic_order": "antiferromagnetic", "kind_of_order_is_decided_in_this_method": true, "net_moment_μB_per_formula_unit": 0.0, "formation_energy_with_spin_orbit_eV_per_atom": -1.574, "band_gap_with_spin_orbit_eV": 0.97, "dimensions_of_bonding": 3, "is_polar": true, "nearest_neighbours_Å": {"Pa–Br": 2.77, "Pa–I": 3.01, "Cs–I": 4.13}, "neighbours": {"Cs": "10 I (4 at 4.13, 4 at 4.15 and 2 at 4.20 Å) and 2 Br at 4.20 Å [CsI₁₀Br₂ cuboctahedron]", "Pa": "1 Br at 2.77 Å and 5 I (1 at 3.01 and 4 at 3.03 Å) [PaBrI₅ octahedron]", "I1": "1 Pa at 3.01 Å and 4 Cs at 4.20 Å", "I2": "1 Pa at 3.03 Å and 4 Cs (2 at 4.13 and 2 at 4.15 Å)", "Br": "1 Pa at 2.77 Å and 4 Cs at 4.20 Å"}, "lowest_mixture_of_other_formulas": [{"formula": "Cs2PaI6", "space_group": "Fm-3m", "share_of_atoms": 0.833, "formation_energy_eV_per_atom": -1.514, "structure_is_from": "OQMD"}, {"formula": "Cs2PaBr6", "space_group": "Fm-3m", "share_of_atoms": 0.167, "formation_energy_eV_per_atom": -1.963, "structure_is_by_analogy": true}], "energy_above_that_mixture_meV_per_atom": 3}, "notes_on_the_results": {"notes": ["The formation energy is relative to bcc Cs, tetragonal Pa, solid I₂ and solid Br₂.", "The spins lie 8.3 Å or more apart and hardly couple, so they would be paramagnetic at all but the lowest temperatures."]}, "run_times": {"relaxation_and_ground_state": ["The learned potential PET-MAD, first guess at the structure, which DFT may not use (9 atoms): 12 s on 4 vCPUs (Intel Xeon).", "r²SCAN+rVV10 single point, 6 runs: from 10 s (9 atoms, 3×3×3 k-mesh, light settings) to 36 s (18 atoms, 16 k-points, spin-polarised, light settings) on 4 vCPUs (Intel Xeon), summing to 2.3 min.", "r²SCAN+rVV10 relaxation, 4 runs (spin-polarised): from 16 s (9 atoms, 5×5×5 k-mesh, 2 steps) to 45 s (18 atoms, 64 k-points, 2 steps) on 16 vCPUs (Intel Xeon), summing to 1.7 min.", "r²SCAN+rVV10 single point with band energies, 3 runs (18 atoms, spin-polarised): from 18 s (8 k-points, bands at 9 k-points) to 97 s (64 k-points, bands at 40 k-points) on 16 vCPUs (Intel Xeon), summing to 3.2 min.", "r²SCAN+rVV10+SOC single point with band energies, 2 runs (18 atoms, 8 k-points): 54 s (bands at 9 k-points) and 62 s (with a search for the band edges over many further k-points) on 16 vCPUs (Intel Xeon).", "Together these used 2.0 vCPU-hours."]}}